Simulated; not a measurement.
{"formula": "Mg3V2O8", "space_group": "Cmce", "property": "barrier to an ion's migration", "of": {"ion": "Mg", "charge": 2, "mechanism": "vacancy", "path": "the easiest that leads in all three directions"}, "method": {"name": "r²SCAN in a supercell, on paths from nudged elastic bands in the learned potential PET-MAD", "program": "The DFT code, with UPET 0.3.1 and ASE 3.30 for the paths", "known_error": "For doubly charged ions in crystals without moments we have compared only four barriers with measurements, which plain r²SCAN missed by 0.1 to 0.3 eV, three of them too low."}, "notes": ["The barrier is the least energy, above the lowest form of one isolated vacancy, at which the hops that were found join into one network in three directions. The energy to make the vacancy, its binding to other defects, and zero-point motion are left out.", "The supercell has 78 atoms and repeats every 8.3 Å, with the crystal's lattice held. The vacancy is made by removing Mg²⁺, against a uniform background charge, so no polaron goes with it.", "The potential's own values and the size corrections come from structures that the learned potential PET-MAD relaxed and DFT didn't. The potential was trained on r²SCAN, and has no notion of charge.", "Each energy has its own size correction, for the strain between the defect and its periodic copies, which the potential finds in a cell of 312 atoms. By a sum over point charges, the charge's interaction with its copies makes the barrier too high by about 1.0 eV divided by the static permittivity, which wasn't calculated.", "An element's sites are numbered in the order in which the structure lists them.", "Fixed settings of the search for hops, unless a run says otherwise: BFGS relaxes the defect's forms to 0.015 eV/Å or for 150 steps, whichever comes first. A band starts with 5 to 9 images between its ends, and has springs of 1 eV/Å² and the improved tangent. FIRE moves it to 0.3 eV/Å or for 25 steps, and then, with its top image climbing and looser limits for the others, to 0.04 eV/Å or for 80 steps. A band that passes a resting place is split there. A top image that hasn't settled is then moved on its own, by BFGS. A hop is given up if its ends relax to other places, if over 0.12 eV/Å is left on its top image, or if an atom jumps over 2.2 Å between images. In a larger cell BFGS relaxes each form and saddle to 0.01 eV/Å or for 110 steps, with a saddle kept from moving along its band. Any band still running 120 minutes into the search is stopped, and so is any relaxation at 180 minutes.", "Fixed settings of DFT's correction of a hop: it takes up to 10 quasi-Newton steps, which start from the potential's force constants and move no atom over 0.2 Å. They end once the next is predicted to change the energy by under 0.02 eV, or 0.06 after the last that is allowed, and that change is added. A saddle whose first forces reach 0.15 eV/Å (rms) is also tested by a step off it, if any step is left.", "The remaining notes are on the crystal's structure and ground state.", "In our tests on thirteen oxides of pentavalent V, the gap in r²SCAN was from 13% narrower than the measured one to 30% wider, and more often wider."], "caution": "Some of these results are doubtful; see the notes after them.", "structure": {"cell": {"a": 6.032, "b": 11.436, "c": 8.292}, "sites": [["Mg", "4a", 0, 0, 0], ["Mg", "8e", 0.25, 0.1357, 0.25], ["V", "8f", 0, 0.1203, 0.6197], ["O", "8f", 0, 0.0024, 0.2458], ["O", "8f", 0, 0.2482, 0.7262], ["O", "16g", 0.2285, 0.1176, 0.501]], "relaxed_in": "r²SCAN", "starting_structure": "a calculated one from the Materials Project"}, "values": {"barrier_in_all_three_directions_eV": 1.55, "hops_calculated_in_DFT": [{"between": "Mg1 and Mg2", "length_Å": 3.0, "direction": "along ⟨212⟩", "saddle_above_the_lowest_form_eV": 1.18}, {"between": "Mg1 and Mg2", "length_Å": 4.89, "saddle_above_the_lowest_form_eV": 1.55}], "neighbours_of_the_moving_ion": {"at_the_limiting_saddle": "3 O at 1.87 to 1.98 Å, 2 more O at 2.48 to 2.56 Å and 3 V at 2.65 to 2.99 Å", "nearest_other_atom_there": "O at 2.73 Å", "nearest_O_there_had_they_not_moved": "1.74 to 1.95 Å", "nearest_O_when_it_is_on_its_lattice_site": "6 at 2.02 to 2.14 Å"}, "size_correction_in_the_barrier_eV": 0.01, "by_the_learned_potential_alone": {"barrier_in_all_three_directions_eV": 1.38, "energies_along_the_limiting_hop_without_size_correction_eV": [0.0, 0.47, 0.95, 1.13, 1.38, 0.96, 0.88, 0.91, 1.0, 0.57, 0.21], "limiting_hop_bows_by_Å": 0.8}}, "ground_state": {"method": "r²SCAN", "program": "dft", "energy_above_hull_meV_per_atom": 0, "magnetic_order": "none"}, "notes_on_the_results": {"notes": ["As the potential relaxes it, without DFT, the vacancy is lowest at Mg1. It is 0.19 eV higher at Mg2.", "For the vacancy, DFT's energy is that of a structure which the potential relaxed and DFT didn't, since DFT's forces on it were already small.", "In the potential, and before any correction for the cell's size, the limiting hop has a resting place on the way, 0.50 eV below the saddle.", "On the potential's vacancy and saddle, r²SCAN found forces of 0.07 eV/Å (rms). Relaxing the saddle in r²SCAN moved atoms by up to 0.04 Å. That took 1 step for the saddle.", "The easiest path, which crosses the crystal along a, takes 1.16 eV, by a calculation that rests partly on structures which only the potential relaxed.", "In the supercell the potential has 1.23 eV for the saddle that limits its own easiest path, and on the same structures, with no atom moved, a second potential, PET-OMat, has 1.21 eV.", "The search follows a limited number of forms and hops, and can miss a lower path. Of 6 candidate hops, 5 were followed to a saddle.", "The remaining notes are on the crystal's structure and ground state.", "Learned potentials relaxed some other structures of this formula and put them higher, and DFT didn't calculate them, so one may still be lower."]}, "run_times": {"this_property": ["The learned potential PET-MAD, relaxations and nudged elastic bands for a vacancy's hops (77 atoms, at least 5 paths, minima and saddles relaxed again with 311 atoms): 6.8 min on 16 vCPUs (Intel Xeon).", "The learned potential PET-MAD, finite-difference Hessian to precondition DFT's steps, 3 runs (77 atoms): 64 to 77 s each on 4 vCPUs (AMD EPYC), summing to 3.5 min.", "r²SCAN single point, 5 runs (77 atoms, 1 k-point, charged cell): 12 to 16 s each on 4 vCPUs (AMD EPYC), summing to 69 s.", "Together these used 2.1 vCPU-hours."]}}